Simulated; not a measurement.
{"material": "amorphous SiO₂/largely crystalline HfO₂ with an oxide layer of 75% Li and 25% Al", "family": "dipole layers between amorphous silica and largely crystalline hafnia", "design": {"dopant": "Al", "codopant": "Li", "share": 75}, "added_cations_1e14_per_cm2": {"Al": 1.81, "Li": 5.44}, "method": "Learned potentials made this structure. NEP89 quenched the two films, and PET-MAD relaxed them, and then, with every mass set to 25 u, melted the middle of the stack at 5000 K, held it at 3200 K for 4.5 ps, cooled it to 1400 K in 9 ps and then to 100 K, and relaxed it. r²SCAN at 500 eV (PAW, Γ point, dipole correction) then relaxed it for up to 12 steps, towards 0.12 eV/Å. Atoms tagged 0 stayed where the potentials put them, and those tagged 2 moved as one body. The undoped stacks' and crystalline oxides' values were calculated beforehand in the DFT code, with the same PAW files. A threshold shift is the vacuum step of a blank, which is the same stack with a layer of HfO₂, less this stack's.", "check_against_measurements": "This method missed its check: for six elements, differences between mean shifts were 0.32 V off, where 0.25 was allowed and predicting no change gives 0.44. That supports a large change's direction, and not its size. The other quantities are unchecked. Measured with Al alone, in other stacks: +40 mV for each 10¹⁴/cm² (Suarez-Segovia et al., IEEE Electron Device Letters), and +0.12 V for 0.56 nm of its oxide (Zheng et al., IEEE Transactions on Electron Devices, 2022). No measured shift was compared for Li.", "limits": "There is no silicon channel, gate metal or fixed charge, and the layer was put at the interface by hand. The potentials have no explicit long-range electrostatics. PET-MAD's energies favour large dipoles more than r²SCAN's do, so it probably exaggerates differences between layers. The slab's free faces can set its gap. The melt's height is fixed by an assumed volume for each oxide, which the added thickness mostly repeats.", "note": "This is one small glass. Its step scatters from glass to glass by 0.6 to 1.2 V, depending on the layer, so only the mean of many is a prediction. A state's shares are as the DFT code divides it among the atoms, and another division would give other shares.", "zero_of_the_shifts": "The blank only adds HfO₂ to HfO₂, which should shift nothing, yet its vacuum step lies 0.26 ± 0.05 V from that of the stack with no layer, for an unknown cause. So the zero of these shifts is unsure by about that much, and those from the blank were mostly more negative than the measured ones.", "threshold_shift_of_all_cells_V": {"mean": -0.633, "standard_error": 0.081, "cells": 126, "mean_from_the_stack_with_no_layer": -0.372}, "r2SCAN": {"vacuum_step_hafnia_less_silica_eV": -1.423, "slab_gap_eV": 4.104, "highest_filled_state_shares": {"O": 0.94, "Si": 0.01, "Hf": 0.02, "Li": 0.02, "Al": 0.01}, "lowest_empty_state_shares": {"O": 0.39, "Si": 0.0, "Hf": 0.6, "Li": 0.0, "Al": 0.0}, "threshold_shift_V": 0.69, "largest_force_left_eV_per_angstrom": 0.077, "dopants": {"Al": {"effective_coordination_number": 3.99, "oxygen_bond_angstrom": 1.755, "share_of_its_oxygens_on_Si": 0.43, "share_of_its_oxygens_on_Hf": 0.57}, "Li": {"effective_coordination_number": 3.07, "oxygen_bond_angstrom": 1.949, "share_of_its_oxygens_on_Si": 0.63, "share_of_its_oxygens_on_Hf": 0.42}}, "Si_O_Si_bridges": 44, "oxygens_on_one_Si": 9, "O_O_bonds": 0}, "structure_from_the_learned_potentials": {"cell_angstrom": [10.5, 10.5, 28.0], "elements": "O O Si O O O O O O O Si O O O Si Si O O Si Si O O Si Si O O Si O Si Si O Si Si Si Si Si O Si Si O Si O Si O O O O O Si O O O O O O Si O O O O O O O Si O O Si O O O O O O Hf Hf Hf O O O Hf O O O O O Hf O O O Hf Hf Hf O O O Hf O O O O O Hf O O O O O O O Hf O O O O Hf O Hf O O Hf Hf O O O Hf O O O O O Hf O Hf Hf Hf Hf O Hf O O O Hf O Hf Li O O Li O O Li O Li Al Li Li Al O", "tags": "10100010110100101111011010000011100011111111101011110000100000100001011122112221211122111112122221211212212122121111121221112222222111121112222111111111111111", "positions_angstrom": [[8.388, 8.753, 10.151], [10.096, 2.97, 6.235], [1.078, 9.659, 11.386], [10.276, 7.886, 8.358], [8.275, 9.634, 7.715], [0.673, 5.413, 7.477], [8.64, 4.994, 10.589], [6.567, 9.819, 5.57], [1.129, 6.306, 9.918], [0.782, 0.471, 12.286], [7.968, 6.648, 6.584], [6.346, 10.395, 13.13], [10.433, 0.871, 7.78], [6.603, 4.826, 8.576], [6.324, 8.768, 13.101], [10.237, 1.318, 6.225], [3.498, 6.554, 14.548], [7.439, 4.926, 15.512], [4.254, 2.716, 12.952], [2.187, 5.457, 10.826], [8.426, 7.992, 5.728], [3.88, 2.288, 11.416], [3.431, 4.984, 14.481], [3.906, 7.888, 8.134], [3.319, 6.548, 11.313], [9.047, 0.356, 5.601], [1.273, 0.52, 8.611], [5.052, 3.951, 6.754], [8.095, 9.594, 6.102], [8.754, 8.41, 8.667], [6.026, 5.175, 11.235], [3.769, 8.126, 11.189], [3.237, 2.66, 9.952], [2.573, 0.771, 6.071], [4.541, 2.48, 7.205], [5.128, 10.182, 6.235], [2.552, 9.064, 11.716], [6.955, 1.274, 13.769], [8.87, 9.123, 11.63], [7.816, 8.343, 12.562], [6.967, 4.61, 10.153], [5.107, 8.277, 12.094], [9.796, 1.54, 12.401], [2.834, 4.236, 10.002], [1.251, 4.926, 11.999], [2.347, 10.496, 7.506], [4.067, 4.375, 13.087], [4.578, 6.407, 7.985], [9.007, 3.426, 10.111], [9.913, 2.51, 11.053], [6.14, 7.985, 14.479], [7.434, 2.997, 10.123], [7.896, 7.128, 8.153], [5.435, 1.147, 6.917], [3.135, 2.264, 6.409], [9.962, 4.317, 7.197], [8.924, 0.197, 11.819], [4.354, 2.448, 8.812], [2.32, 7.533, 7.895], [6.473, 6.124, 6.227], [8.878, 5.3, 6.474], [1.109, 0.936, 5.39], [4.083, 8.465, 9.642], [0.96, 6.769, 8.371], [9.624, 3.639, 8.644], [4.681, 8.892, 7.12], [5.628, 5.337, 7.378], [1.956, 1.767, 9.458], [3.78, 10.468, 5.311], [10.411, 8.538, 11.787], [0.226, 2.455, 13.479], [0.95, 9.942, 9.784], [5.588, 5.675, 20.678], [6.842, 2.173, 22.26], [8.251, 4.236, 17.21], [5.276, 2.138, 18.536], [8.311, 5.677, 20.865], [5.588, 2.173, 20.678], [5.55, 0.424, 22.634], [2.943, 7.335, 16.412], [5.549, 7.43, 22.634], [10.094, 7.355, 18.91], [6.495, 3.289, 17.512], [8.314, 2.004, 13.223], [0.296, 3.925, 22.626], [9.427, 7.425, 21.153], [1.795, 8.789, 17.482], [9.866, 5.234, 13.846], [7.272, 5.864, 18.012], [2.835, 0.067, 17.366], [8.108, 0.397, 17.033], [6.844, 9.172, 22.26], [6.617, 0.561, 18.376], [3.063, 2.176, 20.874], [5.591, 9.17, 20.676], [9.425, 3.925, 21.152], [0.296, 0.424, 22.627], [5.029, 6.533, 16.718], [8.312, 9.174, 20.866], [4.391, 3.94, 19.059], [8.86, 7.405, 15.381], [4.175, 7.428, 21.164], [2.352, 6.057, 17.811], [7.992, 7.423, 22.683], [2.737, 3.925, 22.686], [4.204, 9.124, 16.881], [5.549, 3.927, 22.635], [1.829, 0.895, 15.865], [7.99, 3.925, 22.678], [1.587, 9.174, 22.259], [7.077, 8.773, 17.248], [0.295, 7.425, 22.627], [4.642, 7.453, 19.105], [9.675, 4.005, 19.017], [5.328, 5.657, 18.463], [1.388, 0.537, 18.676], [0.102, 2.142, 18.521], [0.338, 5.669, 20.67], [9.087, 2.247, 17.119], [1.589, 5.673, 22.258], [6.844, 5.675, 22.259], [1.428, 3.28, 17.572], [4.208, 0.29, 19.039], [4.118, 4.146, 15.69], [9.426, 0.426, 21.154], [3.06, 9.178, 20.874], [2.736, 0.426, 22.689], [3.061, 5.677, 20.872], [0.335, 2.173, 20.672], [7.992, 0.424, 22.681], [4.176, 0.426, 21.165], [9.379, 0.415, 19.033], [7.025, 7.08, 16.013], [0.151, 9.292, 18.493], [5.528, 9.204, 18.442], [4.177, 3.927, 21.163], [3.999, 1.818, 17.023], [2.57, 2.767, 15.95], [1.107, 7.24, 15.484], [0.337, 9.17, 20.672], [8.308, 2.174, 20.865], [1.589, 2.174, 22.258], [2.735, 7.425, 22.687], [0.554, 5.619, 18.469], [5.904, 3.634, 15.622], [9.711, 9.765, 16.787], [1.883, 4.375, 14.671], [9.996, 6.042, 11.622], [3.219, 2.079, 13.989], [10.015, 5.294, 16.771], [10.322, 8.684, 15.47], [5.781, 2.418, 13.504], [8.18, 4.39, 13.811], [0.639, 4.134, 13.422], [4.912, 5.931, 12.307], [1.663, 1.102, 13.819], [10.17, 6.252, 15.256], [7.201, 0.966, 15.351]]}, "structure_after_r2SCAN": {"cell_angstrom": [10.5, 10.5, 28.0], "elements": "O O Si O O O O O O O Si O O O Si Si O O Si Si O O Si Si O O Si O Si Si O Si Si Si Si Si O Si Si O Si O Si O O O O O Si O O O O O O Si O O O O O O O Si O O Si O O O O O O Hf Hf Hf O O O Hf O O O O O Hf O O O Hf Hf Hf O O O Hf O O O O O Hf O O O O O O O Hf O O O O Hf O Hf O O Hf Hf O O O Hf O O O O O Hf O Hf Hf Hf Hf O Hf O O O Hf O Hf Li O O Li O O Li O Li Al Li Li Al O", "tags": "10100010110100101111011010000011100011111111101011110000100000100001011122112221211122111112122221211212212122121111121221112222222111121112222111111111111111", "positions_angstrom": [[8.337, 8.766, 10.137], [10.096, 2.97, 6.235], [0.981, 9.631, 11.372], [10.276, 7.886, 8.358], [8.275, 9.634, 7.715], [0.673, 5.413, 7.477], [8.507, 4.856, 10.617], [6.567, 9.819, 5.57], [1.056, 6.289, 9.912], [0.648, 0.444, 12.243], [7.968, 6.648, 6.584], [6.159, 10.37, 12.992], [10.433, 0.871, 7.78], [6.603, 4.826, 8.576], [6.175, 8.743, 13.05], [10.237, 1.318, 6.225], [3.198, 6.5, 14.488], [7.11, 4.813, 15.384], [4.024, 2.67, 12.936], [2.072, 5.404, 10.82], [8.426, 7.992, 5.728], [3.762, 2.233, 11.391], [3.147, 4.93, 14.447], [3.906, 7.888, 8.134], [3.205, 6.497, 11.303], [9.047, 0.356, 5.601], [1.273, 0.52, 8.611], [5.052, 3.951, 6.754], [8.095, 9.594, 6.102], [8.754, 8.41, 8.667], [5.886, 4.888, 11.252], [3.65, 8.076, 11.174], [3.2, 2.658, 9.92], [2.573, 0.771, 6.071], [4.541, 2.48, 7.205], [5.128, 10.182, 6.235], [2.445, 9.015, 11.721], [6.737, 1.242, 13.677], [8.762, 9.062, 11.648], [7.672, 8.282, 12.541], [6.87, 4.46, 10.141], [5.001, 8.182, 12.048], [9.614, 1.492, 12.39], [2.774, 4.226, 9.98], [1.1, 4.833, 11.948], [2.347, 10.496, 7.506], [3.824, 4.325, 13.069], [4.578, 6.407, 7.985], [8.923, 3.332, 10.052], [9.792, 2.406, 11.016], [5.923, 8.022, 14.447], [7.367, 2.866, 9.973], [7.896, 7.128, 8.153], [5.435, 1.147, 6.917], [3.135, 2.264, 6.409], [9.962, 4.317, 7.197], [8.768, 0.118, 11.945], [4.354, 2.448, 8.812], [2.32, 7.533, 7.895], [6.473, 6.124, 6.227], [8.878, 5.3, 6.474], [1.109, 0.936, 5.39], [4.02, 8.453, 9.647], [0.96, 6.769, 8.371], [9.624, 3.639, 8.644], [4.681, 8.892, 7.12], [5.628, 5.337, 7.378], [1.923, 1.781, 9.423], [3.78, 10.468, 5.311], [10.312, 8.507, 11.776], [-0.004, 2.39, 13.491], [0.923, 9.933, 9.77], [5.164, 5.546, 20.56], [6.419, 2.044, 22.142], [7.886, 4.134, 17.086], [4.884, 2.046, 18.429], [7.887, 5.548, 20.747], [5.165, 2.044, 20.56], [5.127, 0.295, 22.517], [2.586, 7.255, 16.339], [5.125, 7.3, 22.516], [9.714, 7.227, 18.777], [6.078, 3.29, 17.466], [8.068, 2.027, 13.13], [-0.128, 3.796, 22.508], [9.003, 7.296, 21.035], [1.43, 8.691, 17.399], [9.593, 5.165, 13.694], [6.94, 5.784, 17.906], [2.445, -0.021, 17.271], [7.742, 0.255, 16.957], [6.421, 9.042, 22.142], [6.199, 0.471, 18.238], [2.639, 2.047, 20.756], [5.167, 9.041, 20.558], [9.002, 3.796, 21.034], [-0.127, 0.295, 22.509], [4.707, 6.455, 16.625], [7.889, 9.045, 20.748], [3.966, 3.822, 18.959], [8.54, 7.283, 15.302], [3.751, 7.299, 21.046], [1.961, 5.948, 17.691], [7.568, 7.294, 22.565], [2.314, 3.796, 22.568], [3.829, 9.046, 16.773], [5.126, 3.798, 22.517], [1.464, 0.834, 15.763], [7.566, 3.796, 22.56], [1.164, 9.045, 22.142], [6.732, 8.684, 17.199], [-0.128, 7.296, 22.509], [4.256, 7.316, 18.979], [9.264, 3.889, 18.904], [4.988, 5.504, 18.33], [0.98, 0.429, 18.564], [-0.303, 2.03, 18.407], [-0.085, 5.54, 20.552], [8.68, 2.14, 17.035], [1.165, 5.544, 22.14], [6.42, 5.546, 22.142], [1.028, 3.19, 17.497], [3.8, 0.174, 18.931], [3.794, 4.081, 15.67], [9.002, 0.297, 21.036], [2.637, 9.048, 20.756], [2.313, 0.297, 22.571], [2.638, 5.548, 20.754], [-0.088, 2.044, 20.554], [7.568, 0.295, 22.563], [3.753, 0.297, 21.047], [8.963, 0.279, 18.911], [6.715, 7.003, 15.958], [-0.235, 9.161, 18.369], [5.126, 9.088, 18.333], [3.753, 3.798, 21.045], [3.61, 1.729, 16.935], [2.209, 2.704, 15.877], [0.771, 7.163, 15.364], [-0.086, 9.041, 20.554], [7.885, 2.045, 20.748], [1.166, 2.046, 22.14], [2.311, 7.296, 22.569], [0.173, 5.485, 18.354], [5.572, 3.545, 15.5], [9.354, 9.643, 16.664], [1.594, 4.335, 14.622], [9.797, 5.921, 11.662], [2.956, 2.031, 13.938], [9.669, 5.17, 16.642], [9.963, 8.591, 15.321], [5.536, 2.374, 13.516], [7.885, 4.252, 13.663], [0.399, 4.069, 13.346], [4.787, 5.804, 12.236], [1.437, 0.995, 13.81], [9.855, 6.149, 15.146], [6.944, 0.869, 15.243]]}, "run_times": ["melt and quench of 2 cells with the learned potential PET-MAD, 64 runs (158 atoms): 1,994 to 8,509 s each on 4 vCPUs (AMD EPYC, Intel Xeon).", "r²SCAN relaxation, 126 runs (158 atoms): 89 to 1,089 s each on 16 vCPUs (AMD EPYC, Intel Xeon).", "HSE06 single point, 4 runs (158 atoms): 384 to 628 s each on 16 vCPUs (AMD EPYC, Intel Xeon)."]}